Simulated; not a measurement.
{"material": "amorphous Al₀.₈Mg₀.₂O₁.₄ on 4H-SiC", "family": "amorphous insulators on GaN and silicon carbide", "design": {"channel": "4H-SiC", "host": "Al", "guest": "Mg", "share": 0.2, "nitrogen": 0}, "what": "band alignment of amorphous Al₀.₈Mg₀.₂O₁.₄ on 4H-SiC(0001)", "method": "The line-up is the mean of 10 stacks in r²SCAN, and the insulator's edges are the median of 6 vibrating cells in dielectric-dependent PBE0. All were quenched with the learned potential PET-MAD. The channel's edges are HSE06's, with spin–orbit coupling. The code is our DFT code, but for the channel's lattice and spin–orbit shift and the permittivity, which are VASP's. The interfaces are abrupt, with no interlayer. A stack has a gap if r²SCAN gives it over 0.3 eV at its one k-point. The others are averaged in, and the barriers are unsound if they are the majority. VASP is version 6.6.1, in our patched build r9 for the channel, and our patched build r10 for the permittivity. Stacks and cells of the glass are tested by their structures, with limits of our own, and those that fail are left out of the means. A stack fails if no chain of bonds leads through its insulator, if it holds a molecule of N₂, or if it partly crystallised. A cell of the glass fails for either of the last two reasons, and also counts as partly crystallised if neighbouring cations' bond-order vectors q₆ overlap by over 0.5 on average. One with a bond between two anions is also run in r²SCAN on 2×2×2 k-points, and fails unless it has a gap of at least 0.5 eV there. Any that fail several tests are counted under only one. The method's own check against measurements was made without these tests. PET-MAD gives forces in two ways, as the gradient of its energy and by a quicker direct prediction, which needn't agree with it. The glass alone was quenched with the gradient. The stacks, and the glasses in the method's own check against measurements, were quenched with the direct forces. On average, the middles of the stacks' films are 94% as dense as the glass. The optical permittivity is from r²SCAN in VASP.", "check_against_measurements": {"summary": "Barriers for holes were compared with 18 photoemission values from three groups, mostly of simple oxides on GaN. A change of insulator within one group's values was 0.63 eV off, against 1.03 eV for predicting no change, but among the metal oxides alone it was hardly better than predicting no change. Barriers for electrons failed the same check (1.6 eV off, no better than no change), and oxynitrides, the interface's own dipole and the other properties are unchecked.", "properties": {"barrier for holes": {"bar": "missed, with an error in a change of 0.63 eV, where 0.5 was allowed and predicting no change gives 1.03", "least_change_taken_as_resolved": "0.65 eV"}}, "failed": {"barrier for electrons": "an error in a change of 1.63 eV, against a bar of 0.50 and 1.60 for predicting no change"}}, "known_limit": "Against 12 measured cases on GaN and SiC, ten of this method's conduction edges were within about 0.8 eV, as often high as low. MgO's was about 3 eV too low, and that of an oxide of Al and Ti 1.5 eV too high. So a change in the barrier for electrons between insulators was no better than predicting none.", "caveats": ["By our own rule, a cell is partly crystallised if its cations' strongest Bragg peak is over half a perfect crystal's. Glassy ones have 0.15 to 0.4 of it, and some lie between.", "The hybrid's gaps of these glasses can miss those of real films by about 2 eV either way. Silica's is 9.9 eV against a measured 8.9 (Afanas'ev and Stesmans, 2000), and MgO's barriers on GaN are 2.3 eV for holes and 0.1 for electrons, against a measured 1.2 and 2.8 (Supardan and colleagues, 2019)."], "against_photoemission": "This very pair wasn't compared. In the check's Al₂O₃ on 4H-SiC, the insulator's conduction edge over the channel's valence edge is 0.82 eV below one group's measured value, and the barrier for holes is 0.71 eV above one group's measured value. This design may miss by another amount.", "percent_of_stacks_with_a_gap": 100.0, "channel_gap_ev": 3.137, "values": {"electron_barrier_ev": 0.98, "hole_barrier_ev": 2.796, "insulator_gap_ev": 6.913, "density_g_cm3": 2.905, "optical_permittivity": 2.667}, "standard_errors_of_sampling": {"electron_barrier_ev": 0.142, "hole_barrier_ev": 0.142, "insulator_gap_ev": 0.051, "density_g_cm3": 0.024, "optical_permittivity": 0.012}, "tests_of_the_structures": {"stacks": {"calculated": 10, "passed": 10}, "cells_of_the_glass": {"calculated": 6, "passed": 6}}, "definitions": "The barrier for holes is the channel's valence edge less the insulator's, and that for electrons is the insulator's conduction edge less the channel's. By our own rule, the glass's valence edge passes over one filled level for every 20 anions, which in oxides usually puts it 0.2 to 0.7 eV under the highest, and with nitrogen can put it further. Its conduction edge passes over up to as many empty levels that are spread over fewer than ten atoms.", "run_times": ["r²SCAN and HSE06 on the channel's crystal in our DFT code (8 atoms): 8 s on 16 vCPUs (Intel Xeon).", "melt and quench of the insulator on the channel with PET-MAD, 10 runs (300 atoms): 950 to 1,777 s each on 16 vCPUs (AMD EPYC, Intel Xeon).", "r²SCAN relaxation of the stack in our DFT code, 10 runs (396 atoms): 153 to 339 s each on 16 vCPUs (Intel Xeon).", "melt, quench and vibrations of the glass with PET-MAD, on its energy's gradient, 6 runs (120 atoms): 5,809 to 6,019 s each on 4 vCPUs (AMD EPYC).", "r²SCAN relaxation of the glass in our DFT code, 6 runs (120 atoms): 62 to 354 s each on 16 vCPUs (AMD EPYC, Intel Xeon).", "levels of the glass in our DFT code, once with HSE06 and twice with dielectric-dependent PBE0, 6 runs (120 atoms): 157 to 385 s each on 16 vCPUs (AMD EPYC, Intel Xeon)."]}